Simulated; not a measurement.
{"formula": "ScTiNiCu", "space_group": "F-43m", "property": "plasma frequency and Fermi velocity", "method": {"name": "r²SCAN", "program": "The DFT code and BoltzTraP2 26.3.1", "known_error": "In our tests on 28 metals, its plasma frequencies missed the measured ones by 13% in the median and were mostly too high, most of all in the magnets Fe and FeSn, at 1.7 and 2.6 times the measured."}, "notes": ["BoltzTraP2 interpolated the bands from 286 irreducible k-points. The sums over the Fermi surface are at 300 K, without spin–orbit coupling. The plasma frequency is Drude's, unscreened. All electrons are taken to have one mean free path λ, which isn't calculated. Correlations that make electrons heavier are left out."], "structure": {"cell": {"a": 6.213}, "sites": [["Sc", "4a", 0, 0, 0], ["Ti", "4b", 0.5, 0.5, 0.5], ["Ni", "4c", 0.25, 0.25, 0.25], ["Cu", "4d", 0.75, 0.75, 0.75]], "relaxed_in": "r²SCAN", "starting_structure": "a calculated one from the Open Quantum Materials Database"}, "values": {"plasma_frequency_eV": 3.68, "rms_fermi_velocity_1e5_m_per_s": 2.91, "resistivity_times_mean_free_path_1e-16_ohm_m2": 11.3}, "ground_state": {"method": "r²SCAN", "program": "dft", "energy_above_hull_meV_per_atom": 104, "magnetic_order": "none"}, "notes_on_the_results": {"notes": ["On their own k-mesh, these sums have 0.92 states per eV and atom at the Fermi level."]}, "run_times": {"this_property": ["r²SCAN single point with band energies, 5 runs (4 atoms, 9×9×9 k-mesh): from 6 s (bands at 56 k-points) to 17 s (bands at 320 k-points) on 4 vCPUs (AMD EPYC), summing to 54 s.", "BoltzTraP2, band interpolation and Boltzmann transport, 3 runs (4 atoms, 4 bands): from 5 s (56 irreducible k-points) to 7 s (120 irreducible k-points) on 4 vCPUs (Intel Xeon), summing to 18 s.", "Together these used 4.8 vCPU-minutes."]}}